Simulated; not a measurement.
{"formula": "Nb3MoIr4", "space_group": "Pmmm", "property": "Bader charges", "method": {"name": "r²SCAN, with Bader's analysis of the density", "program": "our DFT code", "known_error": "In our tests on over 100 crystals, our DFT code's and VASP's mean charges of an element differed by 0.01 e in the median, and by about 0.3 e at most, in perchlorates, where our DFT code's match a calculation with all the electrons."}, "notes": ["Sites are numbered by element in the order of the structure's list, and are given only where an element's atoms differ by 0.05 e or more.", "A Bader charge is not an oxidation state: in a salt it's usually smaller, and in an alloy it also counts how the atoms share the space.", "Our own script averages the atoms' charges, and gives any maximum of the density on a bond between two like atoms of a non-metal or metalloid to those atoms.", "Electrons between the atoms, as in an electride, count as an atom's unless the density has a maximum there.", "The values leave out spin–orbit coupling."], "structure": {"cell": {"a": 3.884, "b": 3.986, "c": 8.051}, "sites": [["Nb", "1a", 0, 0, 0], ["Nb", "2r", 0, 0.5, 0.2629], ["Mo", "1c", 0, 0, 0.5], ["Ir", "1f", 0.5, 0.5, 0], ["Ir", "1h", 0.5, 0.5, 0.5], ["Ir", "2s", 0.5, 0, 0.2533]], "relaxed_in": "r²SCAN", "starting_structure": "a calculated one from the Alexandria database"}, "values": {"mean_charges_e": {"Nb": 1.3, "Mo": 0.67, "Ir": -1.14}, "charges_of_unlike_sites_e": {"Ir1": -1.23, "Ir2": -1.06, "Ir3": -1.14}, "mean_basin_volumes_Å3": {"Nb": 12.4, "Mo": 13.3, "Ir": 18.5}}, "ground_state": {"method": "r²SCAN", "program": "our DFT code", "energy_above_hull_meV_per_atom": 5, "magnetic_order": "none"}, "run_times": {"this_property": ["Our DFT code, r²SCAN single point with Bader charges (8 atoms, 700 k-points): 37 s on 4 vCPUs (AMD EPYC)."]}}